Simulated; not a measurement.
{"formula": "LiNiSnO4", "space_group": "Imma", "property": "relaxed structure and formation energy", "method": {"name": "r²SCAN+U (U = 2.4 eV on Ni)", "program": "dft", "known_error": "On oxides and halides with a U in our tests, it missed measured formation enthalpies by 0.03 eV per atom and volumes by 1% on average. Its competing phases and elements may have used any of our builds. Put on one zero, their energies agreed within 0.13 meV per atom in nine of ten, but about one magnetic run in fifty ended in another state."}, "notes": ["A learned potential took the relaxation's first steps, and DFT finished it. No distortion of lower symmetry was looked for, except any that an order of spins or orbitals brings, so the crystal may be unstable against one.", "The values with spin–orbit coupling rest on a further run, with no atom moved and the spins started along c. All the others leave it out.", "The hull is built from a list of measured and predicted phases of these elements, in the same method. Most of those were relaxed by a learned potential and then loosely by DFT, which in a few left the potential's cell as it was.", "The energies of the metals with a U, and of O₂, F₂ and Cl₂, each have a shift that is fitted to measured formation enthalpies.", "A label such as O1 counts that element's sites, in the structure's order.", "The formation energy is relative to bcc Li, Ni's fitted energy, grey Sn and O₂'s fitted energy.", "The relaxed crystal is itself among the listed phases, one from the Materials Project.", "In our tests on oxides, the gap in r²SCAN with a U missed measured ones by 0.5 eV on average, and was about as often too wide as too narrow.", "r²SCAN+U can choose the wrong magnetic order, or give one to a crystal that really has none."], "caution": "Some of these results are doubtful; see the notes after them.", "values": {"formation_energy_eV_per_atom": -1.667, "energy_above_hull_meV_per_atom": 40, "band_gap_eV": 0.54, "gap_is_direct": false, "least_direct_gap_eV": 0.85, "density_g_per_cm3": 5.36, "volume_Å3_per_atom": 10.99, "magnetic_order": "ferromagnetic", "kind_of_order_is_decided_in_this_method": true, "net_moment_μB_per_formula_unit": 1.0, "formation_energy_with_spin_orbit_eV_per_atom": -1.664, "band_gap_with_spin_orbit_eV": 0.54, "dimensions_of_bonding": 3, "is_polar": false, "nearest_neighbours_Å": {"Li–O": 1.89, "Ni–O": 1.92, "Sn–O": 2.05}, "neighbours": {"Li": "4 O (2 at 1.89 and 2 at 2.14 Å, the nearest two 105° apart) [LiO₄ tetrahedron, uneven bonds, angles 105 to 114°]", "Ni": "6 O (4 at 1.92 and 2 at 2.15 Å) [NiO₆ octahedron, uneven bonds, angles 84 to 96°]", "Sn": "6 O (4 at 2.05 and 2 at 2.10 Å) [SnO₆ octahedron, angles 83 to 97°]", "O1": "2 Ni at 1.92 Å, 1 Sn at 2.10 Å and 1 Li at 2.14 Å", "O2": "1 Li at 1.89 Å, 2 Sn at 2.05 Å and 1 Ni at 2.15 Å"}, "shortest_distances_of_other_pairs_Å": {"Ni–Ni": 2.86, "Ni–Sn": 3.03, "Sn–Sn": 3.08, "Li–Sn": 3.43, "Li–Ni": 3.56, "Li–Li": 3.57}, "lowest_mixture_of_other_formulas": [{"formula": "SnO2", "space_group": "P4_2/mnm", "share_of_atoms": 0.429, "formation_energy_eV_per_atom": -1.968, "structure_is_from": "the Materials Project"}, {"formula": "Li2NiO3", "space_group": "C2/m", "share_of_atoms": 0.429, "formation_energy_eV_per_atom": -1.604, "structure_is_from": "the Materials Project"}, {"formula": "NiO", "space_group": "Fm-3m", "share_of_atoms": 0.143, "formation_energy_eV_per_atom": -1.234, "structure_is_from": "the Materials Project"}], "energy_above_that_mixture_meV_per_atom": 40}, "structure": {"cell": {"a": 5.716, "b": 6.155, "c": 8.746}, "sites": [["Li", "4e", 0, 0.25, 0.6275], ["Ni", "4c", 0.25, 0.25, 0.25], ["Sn", "4a", 0, 0, 0], ["O", "8h", 0, 0.0419, 0.2387], ["O", "8i", 0.2372, 0.25, 0.0042]], "relaxed_in": "r²SCAN+U (U = 2.4 eV on Ni)", "before_relaxation": {"source": "a calculated one from the Materials Project", "space_group": "Imma", "cell": {"a": 5.823, "b": 6.209, "c": 8.816}, "sites": [["Li", "4e", 0, 0.25, 0.6259], ["Ni", "4c", 0.25, 0.25, 0.25], ["Sn", "4a", 0, 0, 0], ["O", "8h", 0, 0.0414, 0.2401], ["O", "8i", 0.2356, 0.25, 0.0055]]}}, "notes_on_the_results": {"notes": ["Through its 4 O, Li shares corners with 6 Ni and 6 Sn. Through its 6 O, Ni shares edges with 2 Ni and 4 Sn, and corners with 6 Li. Through its 6 O, Sn shares edges with 4 Ni and 2 Sn, and corners with 6 Li.", "Learned potentials relaxed some other structures of this formula and put them higher, and DFT didn't calculate them, so one may still be lower. Of those with another symmetry than this one, the nearest is in space group P2/m, and is estimated to lie about 75 meV per atom higher.", "Occupations of the d shells' natural orbitals, out of 1 for each spin, with U = 2.4 eV on Ni: Ni, majority 1.00 × 3, 0.99, 0.61 and minority 1.00 × 3, 0.34, 0.23.", "The electrons with a U may settle in several states, and this is the lowest that a search found in this cell.", "The band gap is indirect, from Γ to a point near k = (0.44, 0.5, 0.5). Both edges of the gap belong to the majority spin. The least direct gap within one spin lies at a point near k = (0.5, 0.28, 0.5). Here k is in the reciprocal axes of the conventional cell."]}, "run_times": {"relaxation_and_ground_state": ["The learned potential PET-OMat, first guess at the structure, which DFT may not use (14 atoms): 8 s on 4 vCPUs (AMD EPYC).", "r²SCAN+U single point, 25 runs: from 5 s (14 atoms, 72 k-points, light settings) to 5.1 min (56 atoms, 80 k-points, spin-polarised) on 4 vCPUs, summing to 15 min.", "r²SCAN+U search for the lowest filling of the orbitals, 3 runs (14 atoms, 16 k-points, spin-polarised, light settings): 6 to 23 s each on 4 vCPUs, summing to 45 s.", "r²SCAN+U relaxation (14 atoms, 5×5×5 k-mesh, spin-polarised, 6 steps): 36 s on 4 vCPUs (Intel Xeon Platinum 8375C).", "r²SCAN+U relaxation, 2 runs (spin-polarised, 5 steps): 5 s (28 atoms, 160 k-points) and 6 s (56 atoms, 80 k-points) on one H100 GPU.", "r²SCAN+U single point with band energies (14 atoms, 320 k-points, bands at 150 k-points, spin-polarised): 18 s on 16 vCPUs (Intel Xeon).", "r²SCAN+U single point with band energies, 2 runs (14 atoms, 320 k-points, spin-polarised): 27 s (bands at 17 k-points) and 58 s (bands at 43 k-points) on 4 vCPUs (Intel Xeon).", "r²SCAN+U single point with band energies (14 atoms, 72 k-points, bands at 19 k-points, spin-polarised): 10 s on 4 vCPUs (AMD EPYC 9R45).", "r²SCAN+U+SOC single point with band energies (14 atoms, 72 k-points, bands at 19 k-points): 33 s on 16 vCPUs (AMD EPYC).", "Together these used 84 vCPU-minutes and 11 s of an H100."]}}